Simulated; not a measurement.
{"formula": "Ag2GeTeS2", "space_group": "Imm2", "property": "spin–orbit splittings at the band edges", "method": {"name": "r²SCAN with spin–orbit coupling", "program": "dft", "known_error": "In our tests on 11 semiconductors with no atom heavier than tellurium, r²SCAN's split-off energies were typically 5% under the measured ones (in Carrier and Wei, arXiv:cond-mat/0403409), while its gaps are usually too narrow, and its spin splittings have had only one test against measurement (Sakano et al., arXiv:1205.3005)."}, "notes": ["The bands, and so the gap, were made self-consistent with spin–orbit coupling, with no atom moved.", "Coordinates of k are in the reciprocal axes of the conventional cell.", "The remaining notes are on the crystal's structure and ground state.", "The ground state's two gaps alone don't show whether spin–orbit coupling has inverted the bands.", "r²SCAN+rVV10 puts Cu's and Ag's filled d levels too high, so such a compound's gap is typically 0.6 to 1.1 eV too narrow, and can close."], "caution": "Some of these results are doubtful; see the notes after them.", "structure": {"cell": {"a": 4.113, "b": 11.946, "c": 6.062}, "sites": [["Ag", "4d", 0, 0.3204, 0], ["Ge", "2a", 0, 0, 0.0779], ["Te", "2b", 0, 0.5, 0.3006], ["S", "4d", 0, 0.1576, 0.2643]], "relaxed_in": "r²SCAN+rVV10", "starting_structure": "a calculated one, made by putting other elements into a structure from the Materials Project or the Crystallography Open Database and relaxing it with the learned potential PET-OMat"}, "values": {"r²SCAN_gap_without_the_coupling_eV": 0.42, "r²SCAN_gap_with_the_coupling_eV": 0.41, "valence_top_at": "near k = (0.01, 0, 0)", "conduction_bottom_at": "near k = (0.01, 0, 0)", "valence_spin_splitting_meV": 47, "valence_spin_splitting_coefficient_α_eV_Å": 1.6, "conduction_spin_splitting_meV": 56, "conduction_spin_splitting_coefficient_α_eV_Å": 1.9}, "ground_state": {"method": "r²SCAN+rVV10", "program": "dft", "energy_above_hull_meV_per_atom": 37, "magnetic_order": "none"}, "notes_on_the_results": {"notes": ["r²SCAN's gap with the coupling, 0.41 eV, is well under HSE06's with spin–orbit coupling, 0.96, which can make the spin splittings many times too large.", "Without the coupling, neither edge is a threefold level that lies clear of the other bands, so no split-off energy is given.", "Spins at the valence edge: the band's two branches lie 47 meV apart. The edge lies 0.016 Å⁻¹ from Γ, where time reversal makes them meet, and 13 meV higher than the band there. Near Γ they part by 2αk, with a linear coefficient α of 1.58 eV Å along [1 0 0] and next to nothing across it. The spins keep mostly to one axis, along [0 1 0]. Their component along it makes up 100% of their squared length, with each direction of k weighted by its splitting squared.", "Spins at the conduction edge: the band's two branches lie 56 meV apart. The edge lies 0.016 Å⁻¹ from Γ, where time reversal makes them meet, and 14 meV lower than the band there. Near Γ they part by 2αk, with a linear coefficient α of 1.85 eV Å along [1 0 0], 0.35 along [0 1 0], and next to nothing at right angles to both. The spins keep mostly to one axis, along [0 1 0]. Their component along it makes up 97% of their squared length, with each direction of k weighted by its splitting squared."]}, "run_times": {"this_property": ["r²SCAN single point, 2 runs (6 atoms): 9 s (64 k-points) and 18 s (240 k-points) on 4 vCPUs (AMD EPYC).", "r²SCAN single point with band energies, 2 runs (6 atoms, 144 k-points): 13 s (bands at 4 k-points) and 49 s (bands at 162 k-points) on 4 vCPUs (AMD EPYC).", "r²SCAN+SOC single point with band energies (6 atoms, 120 k-points, with a search for the band edges): 87 s on 16 vCPUs (Intel Xeon).", "Together these used 29 vCPU-minutes."]}}